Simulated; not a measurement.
{"formula": "PdVSe4", "space_group": "Cm", "property": "magnetic moments under pressure", "method": {"name": "r²SCAN+rVV10, from cells of slightly less and more volume with the shape and atoms relaxed, at 0 K", "program": "dft", "known_error": "In our tests of r²SCAN on three strongly magnetic metals, the net moment's fall with pressure was within 12% of the measured one in two of them, but three times too small in YFe₂, and in 29 crystals whose d ln m/d ln V was 1 or more, another meta-GGA found no magnetic order in half, and typically differed by a factor of two in the rest."}, "notes": ["Its molecules, chains or layers are only weakly bound to one another, so the modulus, and any slope per GPa, is rough.", "The remaining notes are on the crystal's structure and ground state.", "Without a U, r²SCAN+rVV10 can turn an insulating sulfide or selenide with moments into a metal, as r²SCAN did GaV₄S₈ in our tests, though most such metals had no gap in HSE06 either.", "r²SCAN+rVV10 can give a metal moments that are too large, or that the real one lacks, and can choose the wrong order."], "caution": "Some of these results are doubtful; see the notes after them.", "structure": {"cell": {"a": 12.286, "b": 3.566, "c": 5.946, "beta": 100.77}, "sites": [["Pd", "2a", 0, 0, 0], ["V", "2a", 0.496, 0, 0.5715], ["Se", "2a", 0.1058, 0, 0.4025], ["Se", "2a", 0.3923, 0, 0.152], ["Se", "2a", 0.6347, 0, 0.904], ["Se", "2a", 0.8618, 0, 0.62]], "relaxed_in": "r²SCAN+rVV10", "starting_structure": "a calculated one from the Alexandria database"}, "values": {"log_moment_slope_with_log_volume": null, "hydrostatic_bulk_modulus_GPa": 31.5}, "ground_state": {"method": "r²SCAN+rVV10", "program": "dft", "energy_above_hull_meV_per_atom": 51, "magnetic_order": "ferromagnetic"}, "notes_on_the_results": {"notes": ["With 2% less and more volume (steps of 0.02 in ln V), and the shape and atoms relaxed, in the same magnetic order, the pressure changes by +0.70 and −0.56 GPa, which is a bulk modulus of 31.5 GPa. Each 1% of volume changes a by 0.71%, b by 0.13% and c by 0.14%, and the angles too.", "The integral of the spin density's size, which is 0.31 μB per atom, changes by −0.97% when squeezed and by +0.26% when stretched. Those make no single slope, as where the spin state changes. The squeezed side alone gives a d ln m/d ln V of 0.48 and the stretched side 0.13, and neither counts as a result."]}, "run_times": {"this_property": ["r²SCAN+rVV10 relaxation in a fixed cell, 7 runs (6 atoms, 756 k-points, spin-polarised): from 49 s (3 steps) to 3.9 min (5 steps) on 16 vCPUs, summing to 12 min."]}}